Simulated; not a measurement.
{"step": "CH4* → CH3* + H*", "covered_by": "I*, 6 in the cell, or 5.8 a nm²", "face": "Ir(111)", "about": "Part of a network of reactions for the thermal atomic layer deposition of Ir on itself. The slab was cut from the crystal at rev-vdW-DF2's lattice (a = 3.859 Å), and is 11.1 Å thick, with its lowest 67% of atoms held. In rev-vdW-DF2's tests of this slab with Cl, CO and an adatom, a finer k-mesh than the energies' moved an energy of adsorption by up to 0.02 eV (1.0%), a wider cell (where the site was the same) by 0.05 eV (2.3%), and more held layers by 0.06 eV (2.9%), where the percentages are of those energies' mean size.", "method": "Plane-wave PAW DFT in our DFT code. rev-vdW-DF2 made the structures and vibrations, from starts that learned potentials proposed, and r²SCAN+rVV10, optB88-vdW and RPBE are single points on those structures. optB88-vdW is close kin to rev-vdW-DF2, so their agreement shows little. RPBE has no dispersion, so it binds large fragments too weakly, to the slab and to each other. A star marks what is adsorbed. Energies are electronic, with no zero-point energy unless they say so. PET-MAD ran with D3 dispersion. The slab is Ir96, with its lowest 64 atoms held, in a cell of 1.03 nm² by 30 Å, with a dipole correction. Its k-mesh is 2×2 shifted for structures and 3×3 shifted for energies, which are extrapolated from a Gaussian smearing of 0.2 eV. Each energy had a search for lower electronic states. rev-vdW-DF2's also tested for a magnet, and the other methods have spin only where it found one. In a bond or a structure the slab's atoms are marked (s) and the layer's (l), and z is from the slab's highest atom under the layer alone. Atoms count as bonded within 1.22 times the sum of their covalent radii plus 0.1 Å, and hollows of different stacking aren't told apart. Wavenumbers are with the slab held still, so by the reduced mass the stretch of a bond to one of its atoms is too low, by up to about half where that atom is much the lighter. The layer is held still too, so the stretch of a heavy atom's bond to one of its light atoms can be several times too low. The layer's copies are spectators, and whatever the equation names is added to them. Every structure has that same count, which stay whole on the slab but are arranged anew, and its energy is taken against the layer alone, as its own search arranged it, which needn't be the lowest way. What is added can squeeze the spectators into the rest of a small cell, which can cost more than on a wide face at this coverage. Only a metal atom that is added, bare or in a complex, may bond to spectators, and not if one of its ligands is their like. Any other bond to one counts as another species, and so as another step. Whether such a layer would form, or last at a process's temperature, isn't tested here. Each reactant and product is at its lowest found, in a cell of its own with the whole layer.", "the_layer_alone_in_rev-vdW-DF2": {"copies_by_their_bonds": {"I to 3 Ir": 4, "I to 2 Ir": 1, "I to 1 Ir": 1}}, "search": "The learned potential PET-MAD began 18 scans and 40 guesses with the bonds half made, tried tops in 112 further arrangements of the spectators, and refined the lowest. DFT tried 3 of its lowest paths, and a lower one may exist. Moves between sites, of the spectators too, are taken to be faster than the step.", "known_errors": ["Against 15 barriers of small molecules on Ru, Rh, Ir and NiAl, derived from measurements (three are those of functionals that match molecular beams, one of them RPBE), the mean absolute error was 0.41 eV (46% of the mean size) in rev-vdW-DF2, 0.50 (55%) in r²SCAN+rVV10, 0.35 (39%) in optB88-vdW and 0.16 (18%) in RPBE. On average rev-vdW-DF2 put the 7 from the gas 0.56 eV (77%) too low, the 5 splittings on the surface 0.29 eV (31%) too low and the 3 recombinations 0.28 eV (22%) too high. In rev-vdW-DF2, 29 differences between them of over 0.2 eV (0.87 on average) were 58% off, and 86% had the right sign. So rev-vdW-DF2 missed our pass mark (0.2 eV and 25%, with differences under 50% off and 85% right in sign). RPBE met it. Trends between faces are barely tested. No measured case had a halogen, a precursor or a large ligand, or was on Mo or a silicide.", "That check is of clean faces. Among spectators only two values were checked, water's binding among O on Ru and CO's barrier to burning among O on Rh (with 0.44 of a layer, against the measured 0.5), and the mean absolute error was 0.18 eV (20% of the mean size) in rev-vdW-DF2, 0.33 (37%) in r²SCAN+rVV10, 0.18 (21%) in optB88-vdW and 0.27 (30%) in RPBE. These are too few for a pass.", "A lower arrangement may exist. A fragment that is no step's reactant has seldom had such a start.", "Of 161 random states and tops on covered faces, a search twice as long from another seed found one lower by over 0.1 eV for 29 (18%), by 1.12 eV at most, and only a higher one for 25. It found one for 1 of the 2 that had none.", "In 14 random cases with no spin in the narrower cells, VASP's r²SCAN+rVV10 gave the saddles' heights over their two ends within 0.008 eV of this program's on average (1.0% of their mean size), and 0.04 eV at worst."], "outcome": "The top is a saddle that was converged on DFT's forces, with a negative curvature along its mode. DFT relaxations from its two sides gave the structures before and after it. Those could stop at 0.05 eV/Å, so either may be a shelf and no true minimum.", "top_above_the_reactants_eV": {"covered": {"rev-vdW-DF2": 0.89, "r²SCAN+rVV10": 0.8, "optB88-vdW": 0.99, "RPBE": 1.32, "range": "0.52 eV, 52% of their mean size (0.19 eV without RPBE)"}, "clean": {"rev-vdW-DF2": 0.58, "r²SCAN+rVV10": 0.5, "optB88-vdW": 0.69, "RPBE": 0.91}}, "top_above_the_free_molecule_eV": {"covered": {"rev-vdW-DF2": 0.66, "r²SCAN+rVV10": 0.51, "optB88-vdW": 0.7, "RPBE": 1.44, "range": "0.93 eV, 112% of their mean size (0.19 eV without RPBE)", "signs": "agree"}, "clean": {"rev-vdW-DF2": 0.45, "r²SCAN+rVV10": 0.31, "optB88-vdW": 0.51, "RPBE": 1.0}}, "top_above_the_products_eV": {"covered": {"rev-vdW-DF2": 0.83, "r²SCAN+rVV10": 0.87, "optB88-vdW": 0.86, "RPBE": 0.76, "range": "0.11 eV, 13% of their mean size (0.04 eV without RPBE)"}, "clean": {"rev-vdW-DF2": 0.71, "r²SCAN+rVV10": 0.75, "optB88-vdW": 0.77, "RPBE": 0.69}}, "reaction_energy_eV": {"covered": {"rev-vdW-DF2": 0.06, "r²SCAN+rVV10": -0.07, "optB88-vdW": 0.13, "RPBE": 0.56, "range": "0.63 eV, 307% of their mean size (0.20 eV without RPBE)", "signs": "differ"}, "clean": {"rev-vdW-DF2": -0.13, "r²SCAN+rVV10": -0.25, "optB88-vdW": -0.08, "RPBE": 0.22}}, "rise_of_the_top_from_the_clean_face_eV": {"rev-vdW-DF2": 0.21, "r²SCAN+rVV10": 0.2, "optB88-vdW": 0.19, "RPBE": 0.44, "range": "0.25 eV, 96% of their mean size (0.02 eV without RPBE)", "signs": "agree"}, "rates": {"about": "By transition-state theory, at kT/h over the highest in free energy of the top and the two sides, with no tunnelling, diffusion or count of equivalent paths. Where two fragments meet, a constant is per site, and is to be multiplied by both coverages. The adsorbate's atoms vibrate harmonically on a rigid slab, with imaginary modes and those under 50 cm⁻¹ raised to that, which understates the entropy of what is loosely bound. They leave out the layer's own vibrations and the entropy of its arrangements.", "°C": [200, 300, 400], "forward": {"rev-vdW-DF2_zero_point_change_to_the_top_eV": -0.09, "rev-vdW-DF2_prefactor_over_the_top_at_300_°C_per_s": "5.5e+10", "log10_rate_constant_per_s": {"rev-vdW-DF2": [2.3, 3.7, 4.7], "r²SCAN+rVV10": [3.2, 4.5, 5.4], "optB88-vdW": [1.1, 2.8, 3.9], "RPBE": [-2.3, -0.1, 1.5], "range": [5.5, 4.6, 3.9], "range_without_RPBE": [2.1, 1.7, 1.5]}}, "backward": {"rev-vdW-DF2_zero_point_change_to_the_top_eV": -0.03, "rev-vdW-DF2_prefactor_over_the_top_at_300_°C_per_s": "1.3e+13", "log10_rate_constant_per_s": {"rev-vdW-DF2": [4.6, 6.1, 7.2], "r²SCAN+rVV10": [4.2, 5.8, 6.9], "optB88-vdW": [4.2, 5.8, 6.9], "RPBE": [5.3, 6.7, 7.7], "range": [1.1, 0.9, 0.8], "range_without_RPBE": [0.4, 0.3, 0.3]}}, "from_the_gas": {"about": "Of an ideal gas that is trapped at every collision, and then either leaves or takes this step, on 15 sites a nm². It assumes a free way to where the path begins, which may be a ready hole in the layer, so the real chance may be orders of magnitude lower.", "collisions_per_site_and_s_at_10_Pa": [20000.0, 18000.0, 17000.0], "log10_chance_per_collision_if_the_way_in_is_free": {"rev-vdW-DF2": [-8.8, -7.6, -6.8], "r²SCAN+rVV10": [-7.3, -6.4, -5.7], "optB88-vdW": [-9.3, -8.0, -7.1], "RPBE": [-17.2, -14.5, -12.6], "range": [9.9, 8.1, 6.9], "range_without_RPBE": [2.0, 1.6, 1.4]}}}, "in_rev-vdW-DF2": {"apart": {"CH4*": "it lies clear of the slab", "CH3*": "C to 1 Ir", "H*": "H to 1 Ir"}, "along_the_path": {"before": {"eV_against_the_top_on_the_structures_mesh": -0.91, "parting_C1–H3_Å": 1.1, "bonded": "it lies clear of the slab"}, "top": {"eV_against_the_top_on_the_structures_mesh": 0.0, "parting_C1–H3_Å": 1.53, "bonded": "C to 1 Ir; H to 1 Ir"}, "after": {"eV_against_the_top_on_the_structures_mesh": -0.38, "parting_C1–H3_Å": 2.29, "bonded": "C to 1 Ir; H to 3 Ir"}}, "at_the_top": {"bonds_to_the_slab_Å": {"C1–Ir(s)": [2.25], "H3–Ir(s)": [1.63]}, "own_bonds_Å": {"C1–H2": 1.1, "C1–H4": 1.09, "C1–H5": 1.09}, "bader_charge_e": -0.0, "bader_charges_e": {"C1": -0.16, "H2": 0.02, "H3": 0.07, "H4": 0.05, "H5": 0.03}, "work_function_eV": {"the_layer_alone": 4.55, "with_it": 4.49}, "wavenumbers_cm-1": "807i 156 192 205 282 443 824 872 1202 1395 1401 2010 2921 3019 3079", "to_the_nearest_spectators_Å": ["H3–I(l) 2.94", "H5–I(l) 3.05", "H4–I(l) 3.21"], "structure_Å": "C1 0.00 0.00 2.30; H2 0.02 -0.90 2.94; H3 -0.51 -1.08 1.34; H4 0.94 0.53 2.44; H5 -0.86 0.62 2.57; Ir(s) 0.00 -0.22 0.06; I(l) -0.72 -3.85 2.30; I(l) -2.76 2.97 2.16; I(l) 1.20 3.72 2.12"}}, "notes": ["In RPBE the reactant lies above the free molecule at this structure, so barriers and rates from that state mean little there."], "run_times": ["a search for a fragment's layers with the learned potential PET-MAD (106 atoms): 1,643 s on 16 vCPUs (AMD EPYC).", "anneals by molecular dynamics, and relaxations with a learned potential, and not DFT (102 atoms): 94 s on one shared H100.", "relaxations with a learned potential, and not DFT (102 atoms): 1 s on one shared H100.", "rev-vdW-DF2 relaxation of a slab in our DFT code, 5 runs (102 atoms): 122 to 327 s each on 16 vCPUs (AMD EPYC, Intel Xeon).", "rev-vdW-DF2 single point on a slab in our DFT code, with a search for lower electronic states, 4 runs (102 to 107 atoms): 80 to 899 s each on 16 vCPUs (AMD EPYC, Intel Xeon).", "a search for a fragment's poses with the learned potential PET-MAD (101 atoms): 83 s on 16 vCPUs (AMD EPYC).", "a search for a step's saddles with the learned potential PET-MAD, 2 runs (101 to 107 atoms): 995 to 1,576 s each on 16 vCPUs (AMD EPYC).", "a search for a fragment's poses among spectators with the learned potential PET-MAD (107 atoms): 481 s on 16 vCPUs (Intel Xeon).", "rev-vdW-DF2 search for a saddle and its ends in our DFT code, with the learned potential PET-MAD choosing the steps (107 atoms): 2,581 s on 16 vCPUs (Intel Xeon).", "r²SCAN+rVV10 single point on a slab in our DFT code, with a search for lower electronic states, 2 runs (102 to 107 atoms): 309 to 486 s each on 16 vCPUs (AMD EPYC, Intel Xeon).", "optB88-vdW single point on a slab in our DFT code, with a search for lower electronic states, 2 runs (102 to 107 atoms): 91 to 280 s each on 16 vCPUs (AMD EPYC, Intel Xeon).", "RPBE single point on a slab in our DFT code, with a search for lower electronic states, 2 runs (102 to 107 atoms): 66 to 79 s each on 16 vCPUs (AMD EPYC).", "rev-vdW-DF2 force constants of an adsorbate by finite differences in our DFT code (107 atoms): 747 s on 16 vCPUs (AMD EPYC)."]}